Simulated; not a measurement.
{"formula": "Na3NpSn2Se6", "space_group": "C2/m", "property": "orbital make-up of the electronic states", "method": {"name": "r²SCAN+rVV10, with Löwdin's projections of the states", "program": "our DFT code", "known_error": "In our tests on 61 crystals, our DFT code and VASP agreed within 0.05 eV on a centre and 1 point on a share nine times in ten, but another choice of orbitals often changes a share by 10 to 60% of itself, and typically moves a centre by 0.1 eV, or by 0.3 for an early metal's d and 0.7 for a metal's p."}, "notes": ["Our DFT code projects the states on free atoms' orbitals, made orthogonal by Löwdin's method, and our own script averages over energy, so counts and shares are approximate.", "A shell's centre is the mean energy of the middle 80% of its filled states, over all its element's atoms, and its marks are the means around their 10% and 90% points. Its count includes its share of the bonds, so a formally empty shell has one too.", "Energies are from the Fermi level, and states are counted down to −12 eV, or −17 for Np 6d, Sn 5s, Sn 5p and Se 4p. A shell may have gaps between its marks, so its centre is a mean and needn't be a level. Weight in a distant band can pull a mark far out, and the centre too.", "In reality the 5f states of Np are much changed by spin–orbit coupling and by correlation, which are left out, so their figures are only a rough guide.", "Densities of states are of both spins, and are converged to about 5%, except beside narrow peaks and in dips. Those at the Fermi level are averaged over about 0.1 eV, so beside a steep edge they take in its tail.", "The rest of the states lies in shells that aren't named, such as most elements' outer s, or in no orbital, as between the atoms. Most metals' empty p shells aren't projected on, so their neighbours' counts and shares take in part of that weight.", "The d shell of Np is wide enough to take in part of the neighbours' states, so its weight in the filled states and at the Fermi level can be too high.", "These states are calculated without spin–orbit coupling, which would split Se 4p and Sn 5p.", "The remaining notes are on the crystal's structure and ground state.", "A partly filled 5f shell has several states in r²SCAN, and a calculation can end in one that is up to 0.1 eV per atom above the lowest, with another gap and another ranking of the magnetic orders.", "The ground state's moments on neptunium are the spins alone, without the orbital moments that spin–orbit coupling brings. The real moments on neptunium, and their order, may be quite different, or they may vanish.", "r²SCAN+rVV10 can give a metal moments that are too large, or that the real one lacks, and can choose the wrong order."], "structure": {"cell": {"a": 7.248, "b": 12.543, "c": 7.198, "beta": 109.61}, "sites": [["Na", "2a", 0, 0, 0], ["Na", "4g", 0, 0.3278, 0], ["Np", "2d", 0, 0.5, 0.5], ["Sn", "4h", 0, 0.1654, 0.5], ["Se", "4i", 0.2548, 0, 0.733], ["Se", "8j", 0.2392, 0.3382, 0.733]], "relaxed_in": "r²SCAN+rVV10", "starting_structure": "a calculated one from the Alexandria database"}, "values": {"filled_shells": {"Np 6d": {"electrons_per_atom": 2.4, "centre_eV": null, "lower_mark_eV": null, "upper_mark_eV": -0.8}, "Np 5f": {"electrons_per_atom": 3.9, "centre_eV": -1.35, "lower_mark_eV": -2.3, "upper_mark_eV": -0.9}, "Sn 5s": {"electrons_per_atom": 1.8, "centre_eV": -5.7, "lower_mark_eV": -9.1, "upper_mark_eV": -0.4}, "Sn 5p": {"electrons_per_atom": 1.7, "centre_eV": null, "lower_mark_eV": null, "upper_mark_eV": -2.4}, "Se 4p": {"electrons_per_atom": 4.7, "centre_eV": -2.6, "lower_mark_eV": -4.5, "upper_mark_eV": -1.3}}, "states_at_the_fermi_level_per_eV_per_atom": 0.32, "mean_states_per_eV_per_atom_in_ranges_from_the_fermi_level": {"−1.5 to 0 eV": 0.36, "−0.3 to 0 eV": 0.31, "0 to 0.3 eV": 0.26, "0 to 1.5 eV": 0.33}, "shares_at_the_fermi_level_percent": {"Se 4p": 52, "Sn 5s": 26, "Np 5f": 13, "Np 6d": 4, "Sn 5p": 1, "the rest": 4}, "states_at_the_fermi_level_per_eV_per_atom_of_its_element": {"Np 6d": 0.15, "Np 5f": 0.5, "Sn 5s": 0.49, "Sn 5p": 0.026, "Se 4p": 0.33}}, "ground_state": {"method": "r²SCAN+rVV10", "program": "our DFT code", "energy_above_hull_meV_per_atom": 22, "magnetic_order": "antiferromagnetic"}, "notes_on_the_results": {"notes": ["Part of Np 6d lies far down, among the s bands, which pull its lower mark down to −12.9 eV, and can pull its centre too, which comes out at −4.35 eV, so neither is given as a value.", "Part of Sn 5p lies far down, among the s bands, which pull its lower mark down to −12.8 eV, and can pull its centre too, which comes out at −4.61 eV, so neither is given as a value.", "Within 1.5 eV of the Fermi level the density of states, per eV and atom and averaged over about 0.1 eV, is highest (1.15) at +0.80 eV. It stays above half of that from +0.68 to +0.93 eV. Unaveraged, it is under 0.002, as in a gap or a very light band, from about +0.38 to +0.68 eV.", "The remaining notes are on the crystal's structure and ground state.", "The ground state's Fermi level lies about 0.4 eV below a gap of about 0.3 eV, with 2 holes between them for every 24 atoms. r²SCAN puts the filled 5f levels of neptunium too high and the empty ones too low, which can close a gap."]}, "run_times": {"this_property": ["Our DFT code, r²SCAN+rVV10 single point with density of states (24 atoms, 100 k-points, 540-point k-mesh for the density of states, spin-polarised): 7.4 min on 16 vCPUs (Intel Xeon)."]}}